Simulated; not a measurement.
{"formula": "Mg5Ni", "space_group": "Pmma", "property": "relaxed structure and formation energy", "method": {"name": "r²SCAN", "program": "dft", "known_error": "On alloys and other crystals with few anions or none in our tests, it missed measured formation enthalpies by 0.05 eV per atom and volumes by 1.5% on average. Its competing phases and elements may have used any of our builds. Put on one zero, their energies agreed within 0.13 meV per atom in nine of ten, but about one magnetic run in fifty ended in another state."}, "notes": ["A learned potential took the relaxation's first steps, and DFT finished it. No distortion of lower symmetry was looked for, except any that an order of spins or orbitals brings, so the crystal may be unstable against one.", "The hull is built from a list of measured and predicted phases of these elements, in the same method. Most of those were relaxed by a learned potential and then loosely by DFT, which in a few left the potential's cell as it was.", "In our tests the cohesive energies of 22 transition metals missed by 0.4 eV per atom on average, and a compound carries its elements' errors in proportion.", "The states at the Fermi level are averaged over about 0.1 eV.", "A label such as Mg1 counts that element's sites, in the structure's order.", "The formation energy is relative to hcp Mg and ferromagnetic fcc Ni."], "structure": {"cell": {"a": 9.335, "b": 3.275, "c": 7.79}, "sites": [["Mg", "2a", 0, 0, 0], ["Mg", "2e", 0.25, 0, 0.4313], ["Mg", "2f", 0.25, 0.5, 0.0859], ["Mg", "4j", 0.0631, 0.5, 0.6848], ["Ni", "2e", 0.25, 0, 0.8214]], "relaxed_in": "r²SCAN", "before_relaxation": {"source": "a calculated one from the Alexandria database", "space_group": "Pmma", "cell": {"a": 9.326, "b": 3.34, "c": 7.778}, "sites": [["Mg", "2a", 0, 0, 0], ["Mg", "2e", 0.25, 0, 0.4315], ["Mg", "2f", 0.25, 0.5, 0.0861], ["Mg", "4j", 0.0627, 0.5, 0.6842], ["Ni", "2e", 0.25, 0, 0.821]]}}, "values": {"formation_energy_eV_per_atom": -0.004, "energy_above_hull_meV_per_atom": 58, "cohesive_energy_eV_per_atom": 2.2, "band_gap_eV": 0.0, "states_at_fermi_level_per_eV_per_atom": 0.41, "unenhanced_sommerfeld_coefficient_mJ_per_K2_per_mol_of_atoms": 0.96, "density_g_per_cm3": 2.51, "volume_Å3_per_atom": 19.84, "magnetic_order": "none", "dimensions_of_bonding": 3, "is_polar": false, "nearest_neighbours_Å": {"Mg–Ni": 2.62}, "neighbours": {"Mg1": "2 Ni at 2.72 Å and 10 Mg (4 at 2.93, 4 at 3.01 and 2 at 3.27 Å) [distorted cuboctahedron]", "Mg2": "1 Ni at 3.04 Å and 12 Mg at 3.10 to 3.47 Å", "Mg3": "2 Ni at 2.63 Å (77° apart) and 8 Mg (4 at 2.93, 2 at 3.15 and 2 at 3.27 Å)", "Mg4": "2 Ni at 2.62 Å (77° apart) and 12 Mg at 3.01 to 3.58 Å", "Ni": "9 Mg at 2.62 to 3.04 Å"}, "shortest_distances_of_other_pairs_Å": {"Ni–Ni": 3.27}, "lowest_mixture_of_other_formulas": [{"formula": "Mg2Ni", "space_group": "P6_222", "share_of_atoms": 0.5, "formation_energy_eV_per_atom": -0.123, "structure_is_from": "the Materials Project"}, {"formula": "Mg", "share_of_atoms": 0.5}], "energy_above_that_mixture_meV_per_atom": 58}, "notes_on_the_results": {"notes": ["Another structure of this formula, one from Alexandria in space group C2/m, lies 18 meV per atom below the crystal. That structure has a formation energy of −0.021 eV per atom and 19.2 Å³ per atom, and is listed with 6 atoms in its primitive cell. On its own mesh of k-points, that structure's gap is zero in r²SCAN.", "No lower state came from starting with parallel or opposed spins."]}, "run_times": {"relaxation_and_ground_state": ["The learned potential PET-OMat, first guess at the structure, which DFT may not use (12 atoms): 6 s on 4 vCPUs (Intel Xeon).", "r²SCAN single point, 7 runs (12 atoms): from 12 s (40 k-points, spin-polarised) to 49 s (144 k-points, spin-polarised, light settings) on 4 vCPUs (Intel Xeon), summing to 3.1 min.", "r²SCAN single point, 5 runs: from 6 s to 17 s (both of those: 24 atoms, 72 k-points, spin-polarised, light settings) on 16 vCPUs, summing to 54 s.", "r²SCAN relaxation, 2 runs (12 atoms): 5 s (162 k-points, 4 steps) and 16 s (400 k-points, 5 steps) on 16 vCPUs.", "r²SCAN single point with band energies (12 atoms, 192 k-points, bands at 179 k-points): 10 s on 16 vCPUs (Intel Xeon).", "Together these used 35 vCPU-minutes."]}}